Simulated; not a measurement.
{"formula": "CoPt3", "space_group": "Pm-3m", "property": "the elastic constants, and the bulk, shear and Young's moduli, in a hybrid", "method": {"name": "small strains in a hybrid, starting from the crystal as relaxed in B3LYP", "program": "dft", "run_in": "B3LYP", "in_general": "The crystal is strained slightly along each independent direction, in the hybrid that relaxed it and its own magnetic order. Each cell's atoms are relaxed on a coarse k-mesh, and r²SCAN's change of stress on a fine one corrects for that, except in a magnetic or correlated insulator, or where a strain nearly closes r²SCAN's gap. The moduli are Hill's means at 0 K. The DFT code relaxes the crystal and each strained cell's atoms, and gives the stresses. Our own scripts combine them and fit the constants.", "caveats": ["Those differ slightly, which adds to the error of any difference between the runs, and can by itself fail a check."]}, "caution": "Some of these results are doubtful; see the notes after them.", "values": {"bulk_modulus_in_GPa": 185, "shear_modulus_in_GPa": 66, "Young's_modulus_in_GPa": 178}, "structure": {"cell": {"a": 3.952}, "sites": [["Co", "1a", 0, 0, 0], ["Pt", "3c", 0, 0.5, 0.5]], "relaxed_in": "B3LYP", "starting_structure": "a measured one from the Crystallography Open Database"}, "notes_on_the_results": {"notes": ["The DFT code strained the relaxed crystal in B3LYP. Its largest moment is 2.44 μB. Its stresses are corrected for a coarse k-mesh by runs of r²SCAN. r²SCAN has next to no gap there, so that correction is rough. With unscreened exchange a metal's shear constants may be further off. HSE06 is poor for d metals. In a magnetic alloy or element, B3LYP has several states of the d orbitals, and one of lower symmetry may lie below this one. In our tests in HSE06 one did in four of eight such metals, by 0.04 to 0.21 eV per atom.", "Elastic constants in GPa (atoms relaxed under strains of about 2%): C₁₁ = 242, C₁₂ = 156, C₄₄ = 88.2.", "A polycrystal, by Hill's mean: bulk modulus 185 GPa, shear modulus 66.2 GPa, Young's modulus 178 GPa, Poisson's ratio 0.34.", "With 500 k-points on the coarse mesh in place of 256, the bulk and shear moduli are 189 and 65.7 GPa, and single strains' stiffnesses move by up to 6%.", "Held at the hybrid's lattice and not its own, and with its atoms relaxed, r²SCAN gives a bulk modulus of 173 GPa and a shear modulus of 72.5 GPa."], "on_the_method": {"caveats": ["The DFT code strained the relaxed crystal in B3LYP. Its largest moment is 2.44 μB. Its stresses are corrected for a coarse k-mesh by runs of r²SCAN.", "With 500 k-points on the coarse mesh in place of 256, the bulk and shear moduli are 189 and 65.7 GPa, and single strains' stiffnesses move by up to 6%.", "r²SCAN has next to no gap there, so that correction is rough. With unscreened exchange a metal's shear constants may be further off. HSE06 is poor for d metals. In a magnetic alloy or element, B3LYP has several states of the d orbitals, and one of lower symmetry may lie below this one. In our tests in HSE06 one did in four of eight such metals, by 0.04 to 0.21 eV per atom."]}}, "run_times": {"this_calculation": ["r²SCAN relaxation in a fixed cell for the elastic constants, 3 runs (4 atoms, 19×19×19 k-mesh, spin-polarised, 1 step): 30 s to 1.9 min each on 16 vCPUs (Intel Xeon), summing to 4.3 min.", "B3LYP relaxation in a fixed cell for the elastic constants, 3 runs (4 atoms, 256 k-points, spin-polarised, 1 step): 28 to 75 s each on 16 vCPUs (AMD EPYC), summing to 2.6 min.", "r²SCAN single point for the elastic constants, 5 runs (4 atoms, spin-polarised): from 7 s (256 k-points) to 14 s (500 k-points) on 4 vCPUs (Intel Xeon), summing to 57 s.", "r²SCAN single point for the elastic constants (4 atoms, 19×19×19 k-mesh, spin-polarised): 69 s on 4 vCPUs (Intel Xeon).", "r²SCAN single point for the elastic constants, 2 runs (4 atoms, 19×19×19 k-mesh, spin-polarised): 53 to 72 s each on 16 vCPUs.", "B3LYP single point for the elastic constants, 2 runs (4 atoms, 500 k-points, spin-polarised): 1.8 to 3.4 min each on 16 vCPUs.", "Together these used 3.9 vCPU-hours."]}}